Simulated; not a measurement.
{"material": "I4/mmm ZrAl₃(001) on I4/mcm Co₂B(101)", "family": "joints between two conductors", "design": {"substrate": "Co2B", "film": "ZrAl3", "fit": 1}, "method": "One abrupt interface between two stoichiometric slabs in vacuum, at 0 K, with the film strained to the substrate. Indices are on the axes of each space group's standard setting. Each crystal was relaxed beforehand in r²SCAN+rVV10 in VASP. The learned potential PET-MAD ranked its faces and endings, and with D3 chose the arrangement, and but for magnetic metals and some other magnets set the film's thinning and inner displacements and each slab's far face, which DFT holds as they are. r²SCAN+rVV10 in our DFT code (PAW, 480 eV, dipole correction) relaxed up to 6 Å on each side of the interface, and the same atoms of each slab alone, for up to three pairs of endings. The values are those of the pair with the highest work of separation less the cost of its two cuts, which is the potential's less what the bare slabs gain in DFT.", "check_against_measurements": {"summary": "The works were compared with published values for 30 pairs. The 6 pairs of solid elements, whose values rest on estimated surface energies, were 0.27 J/m² off (root mean square), but the 24 of a metal on a carbide, nitride or boride, mostly measured as liquid drops and then raised by 28% (the median by which the solid metals' calculated surface energies exceed their liquids' measured surface tensions), were 1.3 J/m² too high on average, and their differences hardly beat predicting none (1.15 against 1.26 J/m²). The work functions of 41 faces, nearly all of elements, were 0.31 eV off, and 0.11 eV too low on average. Works between other compounds, and the distance, are unchecked. About a fifth of the library was added after this comparison: most of its magnets, ordered alloys and semimetals, every crystal of over 24 atoms, and those with Pr, Nd or a noble gas.", "properties": {"work of separation": {"bar": "missed, with an error in a change of 1.18 J/m², against a bar of 0.45 and 1.44 for predicting no change", "least_change_taken_as_resolved": "1.45 J/m²"}, "contact potential": {"bar": "missed, with an error in a change of 0.41 eV, against a bar of 0.30 and 0.82 for predicting no change", "least_change_taken_as_resolved": "0.45 eV"}}}, "warnings": ["Nothing tests how far the two crystals would react in time, or whether this interface could be grown. Other faces, endings or oxygen contents can give very different values."], "substrate": {"formula": "Co2B", "space_group": "I4/mcm", "lattice_lengths_A": [4.914, 4.914, 4.244], "face": "(101)", "cells_in_the_ending": 1, "outer_planes_before_relaxing": "CoB, Co at 0.5 Å, CoB at 1.7 Å, Co at 2.1 Å", "on_the_relaxed_bare_face": "each element's outermost atom lies at a depth of 0.0 Å for Co and 0.3 Å for B", "bare_work_function_eV": 4.51}, "film": {"formula": "ZrAl3", "space_group": "I4/mmm", "lattice_lengths_A": [3.994, 3.994, 17.179], "face": "(001)", "cells_in_the_ending": 1, "outer_planes_before_relaxing": "ZrAl, Al₂ at 2.2 Å", "on_the_relaxed_bare_face": "each element's outermost atom lies at a depth of 0.0 Å for Al and 0.2 Å for Zr", "note": "The lattice lengths are the unstrained crystal's, and the bare levels the strained film's.", "bare_work_function_eV": 4.23}, "fit": "3 cells of ZrAl₃(001) on 3 of Co₂B(101), with [010] along [1-1-1], in 47.9 Å² and 111 atoms; the film is strained by +3.8% and −3.6% in the plane and +0.1% along its normal", "values": {"work_of_separation_J_per_m2": 4.03, "shortest_distance_across_A": 2.3, "contact_potential_eV": -0.28}, "standard_errors": {"work_of_separation_J_per_m2": 0.04, "contact_potential_eV": 0.03, "shortest_distance_across_A": 0.05}, "definitions": {"work_of_separation_J_per_m2": "The energy to part the interface into two relaxed slabs, with the film still strained.", "shortest_distance_across_A": "The shortest distance between an atom of the substrate and one of the film.", "contact_potential_eV": "The film's work function less the substrate's, on the bare faces that join.", "standard_errors": "Rough allowances for tied endings, a field in a slab, charge in r²SCAN's bands or a semimetal's gap on the k-mesh. They aren't statistical, and leave out the method's own error."}, "search": ["the learned potential PET-MAD, with D3's dispersion, relaxed 32 placings of 2 pairs of endings, and has a work of separation of 4.00 J/m² for this one", "Co₂B ends, before relaxing and in one cell of its face, in CoB, Co at 0.5 Å, CoB at 1.7 Å, Co at 2.1 Å", "ZrAl₃ ends, before relaxing and in one cell of its face, in ZrAl, Al₂ at 2.2 Å", "the potential has no spin, and was given Ni in place of Co", "in the search, ferromagnetic Co₂B kept its bulk's structure throughout"], "other_endings": ["in the same DFT with ZrAl₃ ending in Al₂, ZrAl at 2.2 Å, which ranks 0.08 J/m² behind: contact potential −0.22 eV and work of separation 3.96 J/m², with a bare work function of 4.29 eV for ZrAl₃ and Al–B nearest across (its joined cell's furthest atom, of Al, moved 0.97 Å)", "another pair of endings ties with the first, in this ranking or in the potential's alone, so its values could have come first"], "bonding": "shortest distance across 2.30 Å (Al–Co, the film's atom first); contacts within 1.17 times their covalent radii and 0.7 Å of both atoms' shortest: Al–Co 10.4 per nm² at 2.30–2.75 Å, Al–B 4.2 per nm² at 2.32–2.33 Å, Zr–B 6.3 per nm² at 2.47–2.77 Å, Zr–Co 20.9 per nm² at 2.48–3.29 Å", "structure": {"cell_A": [[4.071, 0.0, 0.0], [-0.754, 11.754, 0.0], [0.0, 0.0, 40.32]], "symbols": "Co B Co Co B Co Co B Co Co B Co Co B Co Co B Co Co B Co Co B Co Co B Co Co B Co Co B Co Co B Co Co B Co Co B Co Co B Co Co B Co Co B Co Co B Co Co B Co Co B Co Co B Co Al Al Al Zr Al Al Zr Al Al Al Al Zr Al Al Zr Al Al Al Al Zr Al Al Zr Al Al Al Al Zr Al Al Zr Al Al Al Al Zr Al Al Zr Al Al Al Al Zr Al Al Zr Al", "substrate_atoms": 63, "positions_from_the_learned_potential_A": [[2.08, 3.62, 6.73], [2.01, 1.52, 6.99], [-0.02, 2.02, 7.25], [2.94, 0.18, 8.33], [0.9, 0.68, 8.59], [1.94, 2.51, 8.86], [3.94, 1.94, 9.94], [0.9, 3.77, 10.2], [1.83, 0.35, 10.46], [1.83, 2.43, 11.54], [3.87, 2.93, 11.81], [3.8, 0.83, 12.07], [1.73, 0.27, 13.15], [2.76, 2.09, 13.41], [0.73, 2.59, 13.67], [3.69, 0.75, 14.76], [1.66, 1.26, 15.02], [2.7, 3.08, 15.28], [0.62, 2.51, 16.36], [0.55, 0.42, 16.62], [2.59, 0.92, 16.89], [3.19, 7.54, 6.73], [3.12, 5.44, 6.99], [1.08, 5.94, 7.25], [-0.02, 4.1, 8.33], [2.01, 4.6, 8.59], [3.05, 6.43, 8.86], [0.97, 5.86, 9.94], [2.01, 7.68, 10.2], [2.94, 4.27, 10.46], [2.94, 6.34, 11.54], [0.9, 6.85, 11.81], [0.84, 4.75, 12.07], [2.83, 4.19, 13.15], [-0.2, 6.01, 13.41], [1.83, 6.51, 13.67], [0.73, 4.67, 14.76], [2.76, 5.17, 15.02], [-0.27, 7.0, 15.28], [1.73, 6.43, 16.36], [1.66, 4.34, 16.62], [3.69, 4.84, 16.89], [0.22, 11.45, 6.73], [0.15, 9.36, 6.99], [2.19, 9.86, 7.25], [1.08, 8.02, 8.33], [3.12, 8.52, 8.59], [0.08, 10.34, 8.86], [2.08, 9.78, 9.94], [3.12, 11.6, 10.2], [-0.02, 8.19, 10.46], [-0.02, 10.26, 11.54], [2.01, 10.77, 11.81], [1.94, 8.67, 12.07], [-0.13, 8.11, 13.15], [0.9, 9.93, 13.41], [2.94, 10.43, 13.67], [1.83, 8.59, 14.76], [-0.2, 9.09, 15.02], [0.84, 10.91, 15.28], [2.83, 10.35, 16.36], [2.76, 8.25, 16.62], [0.73, 8.76, 16.89], [0.66, 10.84, 33.59], [3.32, 1.04, 33.59], [3.19, 3.0, 31.49], [1.28, 1.04, 31.39], [3.32, 1.04, 29.35], [0.65, 10.84, 29.36], [1.29, 1.04, 27.34], [2.69, 10.84, 27.22], [3.32, 1.04, 25.09], [0.66, 10.84, 25.08], [1.28, 1.06, 23.0], [2.69, 10.86, 22.86], [1.13, 3.01, 20.73], [3.3, 1.05, 20.77], [3.11, 3.0, 18.62], [1.2, 1.04, 18.78], [0.91, 6.92, 33.59], [2.81, 8.88, 33.59], [2.69, 10.84, 31.49], [0.78, 8.88, 31.39], [2.82, 8.87, 29.35], [0.91, 6.92, 29.36], [0.78, 8.88, 27.34], [2.95, 6.92, 27.22], [2.82, 8.88, 25.09], [0.91, 6.92, 25.08], [0.79, 8.87, 23.02], [2.96, 6.89, 22.85], [0.64, 10.9, 20.85], [2.84, 8.86, 20.89], [2.69, 10.77, 18.75], [0.82, 8.88, 19.16], [1.16, 3.0, 33.59], [3.07, 4.96, 33.59], [2.94, 6.92, 31.49], [1.03, 4.96, 31.39], [3.07, 4.96, 29.35], [1.16, 3.0, 29.36], [1.04, 4.96, 27.34], [3.2, 3.0, 27.22], [3.07, 4.96, 25.09], [1.16, 3.0, 25.08], [1.04, 4.94, 22.99], [3.19, 3.0, 22.8], [0.95, 6.85, 20.84], [3.07, 4.96, 20.75], [3.03, 6.98, 18.68], [1.07, 5.02, 18.75]], "relaxed_positions_A": [[2.08, 3.62, 6.73], [2.01, 1.52, 6.99], [-0.02, 2.02, 7.25], [2.94, 0.18, 8.33], [0.9, 0.68, 8.59], [1.94, 2.51, 8.86], [3.94, 1.94, 9.94], [0.9, 3.77, 10.2], [1.83, 0.35, 10.46], [1.83, 2.43, 11.54], [3.87, 2.93, 11.81], [3.8, 0.83, 12.07], [1.73, 0.28, 13.14], [2.78, 2.1, 13.42], [0.75, 2.59, 13.68], [3.72, 0.76, 14.74], [1.66, 1.25, 15.07], [2.73, 3.06, 15.32], [0.67, 2.5, 16.48], [0.59, 0.37, 16.59], [2.65, 0.9, 16.84], [3.19, 7.54, 6.73], [3.12, 5.44, 6.99], [1.08, 5.94, 7.25], [-0.02, 4.1, 8.33], [2.01, 4.6, 8.59], [3.05, 6.43, 8.86], [0.97, 5.86, 9.94], [2.01, 7.68, 10.2], [2.94, 4.27, 10.46], [2.94, 6.34, 11.54], [0.9, 6.85, 11.81], [0.84, 4.75, 12.07], [2.84, 4.18, 13.17], [-0.21, 6.0, 13.43], [1.82, 6.5, 13.67], [0.72, 4.65, 14.76], [2.71, 5.17, 15.07], [-0.33, 6.99, 15.32], [1.64, 6.43, 16.43], [1.69, 4.32, 16.59], [3.69, 4.88, 16.84], [0.22, 11.45, 6.73], [0.15, 9.36, 6.99], [2.19, 9.86, 7.25], [1.08, 8.02, 8.33], [3.12, 8.52, 8.59], [0.08, 10.34, 8.86], [2.08, 9.78, 9.94], [3.12, 11.6, 10.2], [-0.02, 8.19, 10.46], [-0.02, 10.26, 11.54], [2.01, 10.77, 11.81], [1.94, 8.67, 12.07], [-0.14, 8.09, 13.16], [0.9, 9.93, 13.38], [2.94, 10.42, 13.64], [1.8, 8.58, 14.73], [-0.22, 9.07, 15.06], [0.84, 10.91, 15.26], [2.81, 10.39, 16.19], [2.75, 8.39, 16.53], [0.72, 8.77, 16.88], [0.66, 10.85, 33.62], [3.32, 1.05, 33.61], [3.19, 3.01, 31.51], [1.28, 1.05, 31.41], [3.32, 1.05, 29.38], [0.65, 10.85, 29.38], [1.29, 1.05, 27.36], [2.69, 10.85, 27.25], [3.32, 1.05, 25.11], [0.66, 10.85, 25.1], [1.27, 1.07, 22.99], [2.69, 10.87, 22.87], [1.12, 3.03, 20.74], [3.3, 1.05, 20.76], [3.09, 3.03, 18.6], [1.18, 1.06, 18.73], [0.91, 6.93, 33.62], [2.82, 8.89, 33.61], [2.69, 10.85, 31.51], [0.78, 8.89, 31.41], [2.82, 8.88, 29.38], [0.91, 6.93, 29.38], [0.78, 8.89, 27.36], [2.95, 6.93, 27.25], [2.82, 8.89, 25.11], [0.91, 6.93, 25.1], [0.79, 8.88, 23.01], [2.96, 6.9, 22.88], [0.64, 10.91, 20.83], [2.85, 8.87, 20.89], [2.7, 10.74, 18.65], [0.84, 8.89, 19.18], [1.16, 3.01, 33.62], [3.07, 4.97, 33.61], [2.94, 6.93, 31.51], [1.03, 4.97, 31.41], [3.07, 4.96, 29.38], [1.16, 3.01, 29.38], [1.04, 4.97, 27.36], [3.2, 3.01, 27.25], [3.07, 4.97, 25.11], [1.16, 3.01, 25.1], [1.04, 4.95, 22.99], [3.19, 3.02, 22.81], [0.95, 6.86, 20.84], [3.07, 4.99, 20.75], [3.07, 7.02, 18.57], [1.07, 5.03, 18.73]], "largest_force_eV_per_A": 0.034}, "run_times": ["structure search with the learned potential PET-MAD and D3 (111 atoms): 246 s on 16 vCPUs (Intel Xeon).", "r²SCAN+rVV10 relaxation of a slab in our DFT code, 5 runs (48 to 111 atoms): 29 to 1,015 s each on 16 vCPUs (AMD EPYC).", "r²SCAN+rVV10 single point of a slab in our DFT code, 2 runs (111 atoms): 396 to 486 s each on 60 vCPUs (AMD EPYC).", "r²SCAN+rVV10 single point of a slab in our DFT code, 3 runs (48 to 63 atoms): 29 to 179 s each on 16 vCPUs (AMD EPYC).", "r²SCAN+rVV10 single point of a slab in our DFT code, with no result as it stopped with an error, 4 runs: 534 to 1,436 s each on 16 vCPUs (AMD EPYC, Intel Xeon)."]}